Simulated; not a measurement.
{"formula": "SrAuTeO6", "space_group": "C2", "property": "Mössbauer parameters", "of": {"nucleus": "197Au"}, "method": {"name": "r²SCAN", "program": "dft", "known_error": "Those of linear gold(I) were 11 to 38% too small, and those of square-planar gold(III) up to 1.9 mm/s off, most of all where the measured one is near zero. These runs use the DFT code's usual PAW data, as the ground state did."}, "notes": ["The hyperfine field rests on the calculated magnetic order, leaves out its orbital and dipolar parts, which can be as large, and isn't given as a value. It has hardly been tested at this nucleus, and may be several times off.", "Spin–orbit coupling is left out, which can move the gradients at and beside Au and Te. In our tests it moved some heavy elements' by next to nothing, and Bi's in Bi₂Se₃ by over half.", "The gradients are those of the magnetic state, whose order, uneven filling of the orbitals or slight distortion can give a site a gradient or an asymmetry that the structure's symmetry forbids.", "The remaining notes are on the crystal's structure and ground state.", "r²SCAN can choose the wrong magnetic order, or give one to a crystal that really has none."], "caution": "The crystal's structure or ground state is in some doubt; see the notes after the results.", "structure": {"cell": {"a": 5.429, "b": 9.096, "c": 5.359, "beta": 91.46}, "sites": [["Sr", "2a", 0, 0, 0], ["Au", "2b", 0, 0.6715, 0.5], ["Te", "2b", 0, 0.3366, 0.5], ["O", "4c", 0.129, 0.5008, 0.7012], ["O", "4c", 0.1546, 0.2026, 0.725], ["O", "4c", 0.1963, 0.8279, 0.6903]], "relaxed_in": "r²SCAN", "starting_structure": "a calculated one from the Alexandria database"}, "values": {"sites": {"Au": {"isomer_shift_mm_per_s": null, "quadrupole_splitting_mm_per_s": -1.11, "Vzz_1e21_V_per_m2": -9.64, "asymmetry": 0.72, "Vzz_axis": "at 89° to its shortest bond (to O)", "contact_hyperfine_field_T": null}}}, "ground_state": {"method": "r²SCAN", "program": "dft", "energy_above_hull_meV_per_atom": 78, "magnetic_order": "antiferromagnetic"}, "notes_on_the_results": {"notes": ["The parameters are for atoms at rest. Velocities are for the γ ray of 77.3 keV. The splitting has the sign of eQVzz, for the ground level's tabulated quadrupole moment Q of +547 mb (Stone, IAEA, INDC(NDS)-0833, 2021).", "At Au the isomer shift comes out as −0.34 mm/s.", "At Au the calculation gives a contact hyperfine field of size 8.8 T.", "By Löwdin's projections in the DFT code, Au's d orbitals hold 8.80 electrons, and dxy + dx²−y² − (dxz + dyz)/2 − dz² is −0.39, with z along the axis of Vzz. These counts move charge from anions to cations, so they compare only between sites with like neighbours, and to about 0.03 electron. A positive imbalance makes Vzz more positive, but uneven p orbitals, which aren't counted, often outweigh it.", "The isomer shift is against a source in Pt, from the density at the nucleus by a straight line that is fitted to the measured shifts of 12 sites. It misses those by nearly a fifth of their range, so the shift isn't given as a value.", "The remaining notes are on the crystal's structure and ground state.", "Without a U, the gap in r²SCAN of a compound with moments on an open d shell can be several times too narrow."]}, "run_times": {"this_property": ["r²SCAN single point with electric field gradients (18 atoms, 144 k-points, spin-polarised): 37 s on 16 vCPUs (Intel Xeon).", "r²SCAN single point (18 atoms, 144 k-points, spin-polarised): 53 s on 16 vCPUs (AMD EPYC).", "Together these used 24 vCPU-minutes."]}}